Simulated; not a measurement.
{"formula": "Sr2ScInS5", "space_group": "Cmc2_1", "property": "refractive index and optical absorption", "method": {"name": "r²SCAN by independent particles, moved to HSE06's gap, without excitons, local fields, phonons or spin–orbit coupling", "program": "dft", "known_error": "In our tests on 54 crystals with direct gaps over 1.2 eV, it missed the refractive index measured below the gap by 3% on average, while Abbe numbers were about a quarter too high, and absorption near the edge was often only half the measured."}, "notes": ["The onsets share the error of HSE06's gap. In our tests on 150 semiconductors to which it gave 1 to 4 eV, HSE06 missed the measured gap by 0.3 eV on average, and was up to about 1 eV too narrow in ionic ones.", "Coordinates of k are in the reciprocal axes of the conventional cell.", "The remaining notes are on the crystal's structure and ground state.", "The gap in r²SCAN is typically 20 to 30% too narrow, by our tests."], "structure": {"cell": {"a": 3.955, "b": 17.21, "c": 12.545}, "sites": [["Sr", "4a", 0, 0.1128, 0], ["Sr", "4a", 0, 0.1371, 0.3696], ["Sc", "4a", 0, 0.2164, 0.6574], ["In", "4a", 0, 0.4515, 0.2338], ["S", "4a", 0, 0.056, 0.6188], ["S", "4a", 0, 0.2847, 0.0226], ["S", "4a", 0, 0.3094, 0.2991], ["S", "4a", 0, 0.3599, 0.6791], ["S", "4a", 0, 0.4941, 0.9089]], "relaxed_in": "r²SCAN", "starting_structure": "a calculated one from the Alexandria database"}, "values": {"refractive_index_at_long_wavelengths": 2.34, "electronic_permittivity": 5.49, "refractive_index_at_589_nm": 2.47, "refractive_index_at_589_nm_by_polarisation": {"along a": 2.49, "along b": 2.45, "along c": 2.48}, "birefringence_at_long_wavelengths": 0.026, "birefringence_at_589_nm": 0.041, "abbe_number": 13, "onset_of_direct_absorption_at_1_per_μm_eV": 3.22, "onset_above_band_gap_eV": 0.39, "onset_of_direct_absorption_at_10_per_μm_eV": 3.83, "direct_absorption_at_589_nm_per_μm": 0, "efficiency_of_an_ideal_solar_cell_0.5_μm_thick_by_direct_absorption_percent": 2.6}, "ground_state": {"method": "r²SCAN", "program": "dft", "energy_above_hull_meV_per_atom": 22, "magnetic_order": "none"}, "notes_on_the_results": {"notes": ["Every transition is moved up by 0.65 eV, which makes the least direct gap 2.97 eV, as in HSE06. The band gap in HSE06 is 2.83 eV, and without phonons nothing is absorbed between the two.", "The transition across r²SCAN's least direct gap, at a point near k = (0, 0.5, 0), is weak: its Kane energy 2|p|²/m is 0.02 eV, as a mean over polarisations (0.00 along a, 0.00 along b and 0.05 along c). The first transition at that point whose mean Kane energy is 1 eV or more lies 0.96 eV higher.", "The polarisations' onsets lie close together: their spread, from where one reaches 1 per μm to where all do, is 0.06 eV.", "Up to 10 eV, the mean ε₂, smoothed, has peaks of 7.3 at 6.4 eV and 7.3 at 7.7 eV.", "Sunlight (AM1.5G) offers 2.9 mA/cm² above the band gap of 2.83 eV, of which a film 500 nm thick on a mirror, with no reflection at its front, absorbs 1.1. With only the radiative loss of a perfect absorber with that gap, a film's efficiency would be 2.6%."]}, "run_times": {"this_property": ["HSE06 single point with band energies (18 atoms, 24 k-points, bands at 1 k-point): 2.1 min on 16 vCPUs (Intel Xeon).", "r²SCAN single point with independent-particle optics, 2 runs (18 atoms, 81 k-points): 89 s (1 k-point for the optics, 61 empty bands) and 26 min (109 empty bands) on 4 vCPUs (Intel Xeon).", "Together these used 2.4 vCPU-hours."]}}